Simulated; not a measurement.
{"formula": "Be2C", "space_group": "Fm-3m", "property": "relaxed structure and ground state", "method": {"name": "revPBE+D3", "program": "dft", "in_general": "The crystal is relaxed with density functional theory in a plane-wave PAW code, using revPBE+D3, with spin. That is revPBE, a GGA functional, with the D3(BJ) correction for dispersion forces. DFT starts from a learned potential's guess (PET-MAD or PET-OMat) where that lies near the starting structure, and from the starting structure too where the guess goes far. A few collinear magnetic orders are tried wherever a moment survives, and the relaxation keeps the starting symmetry unless such an order lowers it. All this is at 0 K, for perfectly ordered crystals, without zero-point energy, spin–orbit coupling or a Hubbard U."}, "values": {"volume_Å3_per_atom": 6.36, "density_g_per_cm3": 2.61, "formation_energy_eV_per_atom": -0.265, "band_gap_eV": 1.18, "least_direct_gap_eV": 4.3, "magnetic_order": "none"}, "structure": {"cell": {"a": 4.241}, "sites": [["Be", "8c", 0.25, 0.25, 0.25], ["C", "4a", 0, 0, 0]], "relaxed_in": "revPBE+D3", "starting_structure": "a measured one from the Crystallography Open Database", "before_relaxation": {"space_group": "Fm-3m", "cell": {"a": 4.33}, "sites": [["Be", "8c", 0.25, 0.25, 0.25], ["C", "4a", 0, 0, 0]]}}, "measured": ["Measured at an unlisted temperature: a = 4.330 Å (Wyckoff, Crystal Structures, volume 1, 1963; COD 9009053). The relaxed volume is 6.0% smaller."], "notes_on_the_results": {"notes": ["Relaxed Be₂C: space group Fm-3m, 3 atoms in the primitive cell, 6.36 Å³ per atom, 2.61 g/cm³", "Neighbours: Be has 4 C at 1.84 Å [BeC₄ tetrahedron]. C has 8 Be at 1.84 Å [CBe₈ cube]. The shortest Be–Be distance is 2.12 Å.", "Formation energy: −0.265 eV per atom, from hcp Be (space group P6_3/mmc) and graphite (space group P6_3/mmc).", "Magnetism: no moments survive from a start with parallel spins.", "Band gap (revPBE+D3): 1.18 eV, indirect, from Γ to X. The least direct gap is 4.30 eV, at Γ."]}, "run_times": {"this_calculation": ["revPBE+D3 single point, 2 runs (3 atoms): 1 s (432 k-points, spin-polarised) and 1 s (2,000 k-points) on 4 vCPUs (AMD EPYC).", "revPBE+D3 relaxation (3 atoms, 432 k-points, 5 steps): 1 s on 4 vCPUs (AMD EPYC).", "revPBE+D3 single point with band energies, 4 runs (3 atoms, 432 k-points): from 1 s (bands at 108 k-points) to 1 s (bands at 11 k-points) on 4 vCPUs (AMD EPYC), summing to 4 s.", "s-dftd3, D3 dispersion energies at several volumes (3 atoms): 1 s on 4 vCPUs (AMD EPYC).", "Together these used 32 vCPU-seconds."]}}